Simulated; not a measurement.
{"reaction": "Pb(NEtMe)2 → Pb(NHMe)(NEtMe) + C2H4", "what": "Loss of an alkene from NEtMe in bis(ethylmethylamido)lead, in the gas", "ligands": {"NEtMe": "ethylmethylamido", "NHMe": "methylamido"}, "about": "Each species is calculated as one uncharged molecule in vacuum, in its lowest form found, whatever its form in a real solid, liquid or vapour. Molecules are chosen to fill series, and some have never been made.", "series": ["Loss of an alkene from NEtMe in M(NEtMe)2, in the gas", "Loss of an alkene from X in PbX2, in the gas"], "method": {"program": "The DFT code, in Gaussian basis sets, with all electrons and scalar relativity (X2C).", "structures": "Shapes, conformers and spins were searched with the learned potential OrbMol-v2. The lowest few of each spin were then relaxed in PBE0-D3(BJ), which also gave the harmonic vibrations. That used x2c-TZVPPall on C and H, and the energies' basis on other atoms.", "energies": "Single points on those structures, each with a search for lower electronic states, in x2c-TZVPPall (quadruple zeta from K on) with added diffuse functions, and with no counterpoise correction. Open shells are unrestricted, and so is a singlet where that lowers it. Each species has the spin that is lowest in ωB97M-V, which is the main method. ωB97M(2) is a double hybrid.", "CCSD(T)": "On restricted Hartree–Fock orbitals, in x2c-TZVPPall, plus MP2's change on going to x2c-QZVPPall with added diffuse functions. Hf to Hg instead have cc-pwCVTZ-PP and cc-pwCVQZ-PP, with core potentials. The valence is correlated, with any shells just under it, and the rest is frozen. It isn't extrapolated to a complete basis.", "thermal_terms": "An ideal gas at 1 bar, of rigid rotors with PBE0-D3(BJ)'s unscaled harmonic vibrations. The entropy of modes under about 100 cm⁻¹ is damped by Grimme's formula. Only one conformer counts, so entropies and free energies of floppy molecules are rough. All the methods share these terms, and the spin–orbit shift.", "charges_and_bond_orders": "Intrinsic charges and spin populations come from the DFT code's own form of intrinsic atomic orbitals, and bond orders are Wiberg–Mayer indices in similar orbitals.", "spin_orbit_coupling": "Its shift is that of self-consistent two-component PBE0, in a triple-zeta basis with spin–orbit core potentials on heavy atoms. A light degenerate radical has its first-order lowering instead, and a free F, Cl or Br atom has its hydride's shift plus that lowering (an atom's from the DFT code's built-in PBE atom)."}, "check_against_measurements": "This kind of step is unchecked, as the check had no such case. On 16 measured enthalpies of reductive elimination (of H2, CH4, SiH4 or a halogen, mostly from groups 13 and 14), ωB97M-V is off by a mean of 11 kJ/mol (3.7%), and passes the marks that were set beforehand.", "check_of_the_search": "Of 139 random reactions that were searched again, with 2.5 times the effort and other random starts, 0 of 263 species and 2 of 32 saddles came out over 4 kJ/mol lower. The largest fall in a barrier was 41 kJ/mol (13%). The reaction enthalpies moved by a mean of 0.1 kJ/mol (0.04%). That leaves out 1 whose repeat hadn't ended.", "products_less_reactants": {"enthalpy_at_298_K_kJ_per_mol": {"ωB97M-V": 72.1, "PBE0-D3(BJ)": 86.6, "r²SCAN-D4": 79.1, "ωB97M(2)": 76.5, "CCSD(T)": 72.0}, "agreement": "The 5 values agree on its sign. They span 15 kJ/mol, or 20% of ωB97M-V's.", "its_parts_kJ_per_mol": {"ωB97M-V electronic energy": 82.3, "spin–orbit shift": 0.3, "PBE0-D3(BJ) zero-point energy": -14.4, "heating to 298 K": 3.9}, "PBE0-D3(BJ)_entropy_at_298_K_J_per_mol_K": 178, "ωB97M-V_Gibbs_energy_at_1_bar_kJ_per_mol": {"298 K": 19, "500 K": -18, "700 K": -55}, "D3(BJ)_dispersion's_part_of_PBE0's_value_kJ_per_mol": 12.7}, "barrier": {"path": "One step, in the reactant's spin, in which a hydrogen moves from the alkyl group's second carbon to the ligand's donor atom, whose bond to that group breaks. No other mechanism was searched, and one may be faster.", "search": "It's the lowest found in 40 tries with the learned potential OrbMol-v2, refined in PBE0-D3(BJ). Only the potential's own saddle, which lies close by, was followed downhill to both sides.", "check_against_measurements": "This kind of step is unchecked, as the check had no such case. A check on 9 measured activation energies (of β-hydride elimination from alkyls of B, Al and Ga, and of the decay of SiH4, Si2H6 and GeH4) missed its marks, as only 5 gave a saddle in PBE0. With ωB97M-V added for such saddles, 9 of the same cases give one, and ωB97M-V is off by a mean of 10 kJ/mol (6.3%), and most on Si2H6, whose saddle lies under its products. Its changes between like molecules are 83% off, and too few are clear for a verdict.", "from_the_separate_reactants_to_the_saddle_without_tunnelling": {"enthalpy_at_298_K_kJ_per_mol": {"ωB97M-V": 249.5, "PBE0-D3(BJ)": 238.5, "r²SCAN-D4": 232.7, "ωB97M(2)": 250.0, "CCSD(T)": 243.3}, "agreement": "The 5 values agree on its sign. They span 17 kJ/mol, or 7% of ωB97M-V's.", "its_parts_kJ_per_mol": {"ωB97M-V electronic energy": 268.9, "spin–orbit shift": -4.0, "PBE0-D3(BJ) zero-point energy": -14.7, "heating to 298 K": -0.7}, "PBE0-D3(BJ)_entropy_at_298_K_J_per_mol_K": 0, "ωB97M-V_Gibbs_energy_at_1_bar_kJ_per_mol": {"298 K": 250, "500 K": 249, "700 K": 248}, "D3(BJ)_dispersion's_part_of_PBE0's_value_kJ_per_mol": -4.9}, "saddle_in_PBE0-D3(BJ)": {"imaginary_wavenumber_cm⁻¹": 1200, "breaking": [{"bond": "C–H", "length_Å": 1.657, "order": 0.32}, {"bond": "N–C", "length_Å": 1.522, "order": 0.91}], "forming": [{"bond": "N–H", "length_Å": 1.172, "order": 0.55}], "moving_hydrogen's_intrinsic_charge_e": 0.26, "centre's_intrinsic_charge_e": 0.67, "atoms_Å": "Pb 0.000 0.000 0.000; C -1.436 -3.335 2.303; C -1.722 -2.520 1.075; N -1.233 -1.155 1.539; C -2.341 -0.355 2.069; H -0.703 -4.129 2.164; H -0.853 -1.790 2.448; H -2.314 -3.713 2.824; H -2.771 -2.441 0.775; H -1.145 -2.808 0.188; H -1.968 0.570 2.513; H -3.068 -0.102 1.294; H -2.851 -0.928 2.851; C 1.835 -3.774 0.235; C 1.828 -2.451 0.989; N 1.667 -1.287 0.144; C 2.809 -1.014 -0.694; H 2.660 -3.839 -0.476; H 0.900 -3.908 -0.312; H 1.935 -4.603 0.938; H 1.029 -2.473 1.731; H 2.771 -2.353 1.548; H 3.722 -0.898 -0.093; H 2.666 -0.088 -1.259; H 2.999 -1.811 -1.423"}}, "rates": {"method": "Transition-state theory for this one path, with no tunnelling or recrossing. It's capped where the step or its reverse would outrun the collisions of hard spheres 5 Å across. It's the forward rate alone, in the high-pressure limit, so a small molecule at a reactor's pressure can be far slower, and a surface far faster. The rates aren't checked against measurements, and an error of 10 kJ/mol changes one 8-fold at 300 °C. The methods share their entropies, whose error can be tenfold too, and isn't in the spread.", "200 °C": {"log10_of_the_rate_per_s": {"ωB97M-V": -14.5, "PBE0-D3(BJ)": -13.3, "r²SCAN-D4": -12.6, "ωB97M(2)": -14.6, "CCSD(T)": -13.8}, "spread_across_methods_in_powers_of_ten": 1.9, "in_ωB97M-V": {"set_by": "the saddle", "ΔH_kJ_per_mol": 250, "log10_of_the_prefactor_of_exp(−ΔH/RT)_per_s": 13.1}}, "300 °C": {"log10_of_the_rate_per_s": {"ωB97M-V": -9.6, "PBE0-D3(BJ)": -8.6, "r²SCAN-D4": -8.1, "ωB97M(2)": -9.6, "CCSD(T)": -9.0}, "spread_across_methods_in_powers_of_ten": 1.6, "in_ωB97M-V": {"set_by": "the saddle", "ΔH_kJ_per_mol": 250, "log10_of_the_prefactor_of_exp(−ΔH/RT)_per_s": 13.2}}, "400 °C": {"log10_of_the_rate_per_s": {"ωB97M-V": -6.1, "PBE0-D3(BJ)": -5.3, "r²SCAN-D4": -4.8, "ωB97M(2)": -6.2, "CCSD(T)": -5.6}, "spread_across_methods_in_powers_of_ten": 1.3, "in_ωB97M-V": {"set_by": "the saddle", "ΔH_kJ_per_mol": 250, "log10_of_the_prefactor_of_exp(−ΔH/RT)_per_s": 13.2}}}, "species": [{"species": "Pb(NEtMe)2", "name": "bis(ethylmethylamido)lead", "formula": "C6H16N2Pb", "spin": "singlet", "spins_tried": ["singlet", "triplet"], "starts_relaxed": {"by the learned potential": 38, "by DFT, until clearly higher": 6}, "in_PBE0-D3(BJ)": {"bonds_to_the_centre": [{"ligand": "NEtMe", "count": 2, "distances_Å": {"Pb–N": 2.139}, "bond_order": 0.97, "relaxed_force_constant_N_per_m": 230, "ligand's_intrinsic_charge_e": -0.33}], "angles_degrees": {"N–Pb–N": [98]}, "centre's_charge_e": {"intrinsic": 0.66, "Bader": 1.0}, "dipole_moment_D": 0.73, "highest_filled_level_eV": -5.46, "orbital_gap_eV": 3.93, "zero_point_energy_kJ_per_mol": 574.8, "entropy_at_298_K_J_per_mol_K": 486, "strongest_harmonic_infrared_bands_[cm⁻¹,km/mol]": [[1016, 162], [2951, 234], [2961, 246], [2995, 80], [3119, 162]], "atoms_Å": "Pb 0.000 0.000 0.000; C -3.784 -1.292 0.978; C -2.692 -0.356 1.482; N -1.357 -0.891 1.393; C -1.078 -1.931 2.345; H -3.615 -1.546 -0.071; H -3.805 -2.222 1.550; H -4.768 -0.826 1.067; H -2.917 -0.080 2.525; H -2.740 0.576 0.904; H -0.010 -2.148 2.373; H -1.379 -1.621 3.357; H -1.599 -2.877 2.134; C 3.796 -1.546 0.404; C 2.699 -1.371 -0.639; N 1.367 -1.638 -0.158; C 1.097 -3.030 0.078; H 3.824 -2.568 0.783; H 3.627 -0.877 1.251; H 4.777 -1.323 -0.023; H 2.739 -0.341 -1.017; H 2.923 -2.021 -1.501; H 1.398 -3.636 -0.791; H 0.030 -3.192 0.236; H 1.624 -3.442 0.951"}}, {"species": "Pb(NHMe)(NEtMe)", "name": "(ethylmethylamido)(methylamido)lead", "formula": "C4H12N2Pb", "spin": "singlet", "spins_tried": ["singlet", "triplet"], "starts_relaxed": {"by the learned potential": 38, "by DFT, until clearly higher": 6}, "in_PBE0-D3(BJ)": {"bonds_to_the_centre": [{"ligand": "NHMe", "count": 1, "distances_Å": {"Pb–N": 2.124}, "bond_order": 1.01, "relaxed_force_constant_N_per_m": 243, "ligand's_intrinsic_charge_e": -0.35}, {"ligand": "NEtMe", "count": 1, "distances_Å": {"Pb–N": 2.134}, "bond_order": 0.98, "relaxed_force_constant_N_per_m": 236, "ligand's_intrinsic_charge_e": -0.33}], "angles_degrees": {"N–Pb–N": [95]}, "centre's_charge_e": {"intrinsic": 0.67, "Bader": 1.01}, "dipole_moment_D": 0.51, "highest_filled_level_eV": -5.58, "orbital_gap_eV": 4.2, "zero_point_energy_kJ_per_mol": 426.2, "entropy_at_298_K_J_per_mol_K": 445, "strongest_harmonic_infrared_bands_[cm⁻¹,km/mol]": [[406, 82], [1020, 94], [1130, 102], [2965, 272], [2982, 139]], "atoms_Å": "Pb 0.000 0.000 0.000; C -1.427 -1.643 -2.320; N -0.187 -1.286 -1.679; H -1.476 -1.321 -3.369; H -2.266 -1.164 -1.807; H -1.621 -2.723 -2.301; H 0.618 -1.717 -2.108; C 3.433 -2.029 -0.564; C 2.975 -0.636 -0.980; N 2.134 0.023 -0.016; C 2.851 0.611 1.083; H 3.992 -1.999 0.373; H 4.081 -2.473 -1.324; H 2.572 -2.685 -0.420; H 2.444 -0.702 -1.934; H 3.860 -0.011 -1.175; H 3.587 1.352 0.735; H 2.164 1.129 1.759; H 3.399 -0.124 1.689"}}, {"species": "C2H4", "name": "ethylene", "formula": "C2H4", "smiles": "C=C", "spin": "singlet"}], "run_times": ["search over shapes, conformers and spins, with the learned potential OrbMol-v2, 3 runs (6 to 25 atoms): 14 to 180 s each on 4 vCPUs (AMD EPYC).", "PBE0-D3(BJ) relaxations and vibrations, in the DFT code (25 atoms): 676 s on 16 vCPUs (AMD EPYC).", "single points in four functionals, with PBE0's charges and bond orders, in the DFT code, 2 runs (25 atoms): 114 to 331 s each on 16 vCPUs (AMD EPYC).", "PBE0-D3(BJ) relaxations and vibrations, in the DFT code (19 atoms): 844 s on 8 vCPUs (AMD EPYC).", "single points in four functionals, with PBE0's charges and bond orders, in the DFT code (19 atoms): 196 s on 8 vCPUs (Intel Xeon).", "PBE0-D3(BJ) relaxations and vibrations, in the DFT code (6 atoms): 10 s on 4 vCPUs (AMD EPYC).", "single points in four functionals, with PBE0's charges and bond orders, in the DFT code (6 atoms): 17 s on 4 vCPUs (AMD EPYC).", "PBE0 single points without and with spin–orbit coupling, in the DFT code, 3 runs (19 to 25 atoms): 17 to 56 s each on 8 vCPUs (AMD EPYC).", "CCSD(T) in a triple-zeta basis, and MP2 in a quadruple-zeta one, in the DFT code, 2 runs (25 atoms): 28 to 31 s each on one H200.", "CCSD(T) in a triple-zeta basis, and MP2 in a quadruple-zeta one, in the DFT code (19 atoms): 185 s on 32 vCPUs (AMD EPYC).", "PBE0 single points without and with spin–orbit coupling, in the DFT code (6 atoms): 3 s on 4 vCPUs (AMD EPYC).", "CCSD(T) in a triple-zeta basis, and MP2 in a quadruple-zeta one, in the DFT code (6 atoms): 5 s on 4 vCPUs (AMD EPYC).", "search for the saddle point, with the learned potential OrbMol-v2 (25 atoms): 881 s on 4 vCPUs (AMD EPYC).", "PBE0-D3(BJ) saddle search and vibrations, in the DFT code (25 atoms): 232 s on 16 vCPUs (AMD EPYC)."]}